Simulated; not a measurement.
{"formula": "Pt4Cu3Si", "space_group": "I4/mmm", "property": "optical response and colour of a metal", "method": {"name": "r²SCAN", "program": "dft", "known_error": "In our tests on 21 metals, its reflectance near 633 nm missed the measured one by 4 percentage points in the median, but by 19 to 28 in copper, TiN and AuAl₂, and in an earlier test by 38 in VN."}, "notes": ["The spectrum is that of independent particles, without local fields or spin–orbit coupling. The free electrons' damping isn't calculated, but taken as 0.1 eV. The transitions between bands are smeared by 0.1 eV, and their lifetimes, which would smooth peaks and dips, are left out.", "A reflectance is a flat surface's at normal incidence, and the colour is that of its mirror reflection in daylight. They and ε are means over polarisations. The film is free-standing and has that mean ε, and the sunlight is AM1.5G. The sphere is far smaller than the wavelength, and a value for a range is a mean over photon energy.", "r²SCAN puts the filled d bands of Cu too high, so any transitions from them begin too low, in a true metal by some tenths of an eV.", "The lowest plasmon is taken as the first energy at which ε₁ rises through zero with an ε₂ under 2, or under 5 if that zero is sharp. The strongest peak of energy loss can lie far higher. Over 8 eV ε₁ often grazes zero, so the plasmon can be many eV wide, and another zero could have counted. Its energy hasn't been tested against measurement."], "values": {"unscreened_plasma_energy_of_free_electrons_eV": 6.25, "least_unscreened_plasma_energy_over_polarisations_eV": 5.6, "polarisation_of_plasmon_and_onset": "along c", "lowest_plasmon_eV": 17.35, "interband_onset_eV": null, "reflectance_percent": {"450 nm": 55, "550 nm": 55, "633 nm": 60, "650 nm": 59}, "permittivity_at_633_nm": {"ε1": -3.6, "ε2": 22}, "interband_ε2": {"0.5 eV": 25, "0.75 eV": 21, "1 eV": 22, "1.25 eV": 22, "1.5 eV": 20, "2 eV": 21, "3 eV": 13, "5 eV": 6.1}, "plasmonic_quality_−ε1/ε2_at_633_nm": 0.17, "colour_CIELAB": {"L*": 80, "a*": 4, "b*": 2, "C*": 4}, "sunlight_absorbed_by_an_opaque_piece_percent": 37, "daylight_through_a_10_nm_film_percent": 25, "width_of_hyperbolic_range_eV": 0.0, "absorption_of_a_small_sphere_in_water_um2_per_um3": {"400 to 700 nm": 16, "700 to 1350 nm": 5.2}, "mean_interband_ε2_from_800_to_2500_nm": 21}, "structure": {"cell": {"a": 3.986, "c": 13.52}, "sites": [["Pt", "8g", 0, 0.5, 0.1192], ["Cu", "2a", 0, 0, 0], ["Cu", "4e", 0, 0, 0.2486], ["Si", "2b", 0, 0, 0.5]], "relaxed_in": "r²SCAN", "starting_structure": "a calculated one from the Alexandria database"}, "ground_state": {"method": "r²SCAN", "program": "dft", "energy_above_hull_meV_per_atom": 35, "magnetic_order": "none"}, "notes_on_the_results": {"notes": ["The free electrons' plasma energy is 6.25 eV (5.6 across c and 7.4 along c). The plasmon is given for light polarised along c, where the crystal conducts best. That polarisation's ε₁ first rises through zero at 4.79 eV, but with an ε₂ of 5.3 that is too damped to count as a plasmon. The lowest zero that is sharp, or has little loss, is the plasmon at 17.35 eV.", "For light polarised along c, the ε₂ of the transitions between bands is already over 1 at 0.3 eV, the lowest energy that is looked at, so no onset is given. A clear window, in which it stays under 1 just above the plasmon, is looked for only where the plasmon lies under 5 eV.", "At 633 nm, depending on the polarisation, it reflects 59% across c and 62% along c, a contrast of 3 points.", "The absorption of a small sphere of it in water has no strong, clear peak between 0.5 and 5 eV, but rises to 65 μm² per μm³ by 5 eV. The sphere's plasmon needs ε₁ near −3.5 and a small ε₂.", "From 7.19 eV to 7.87 eV, ε₁ is negative for one polarisation and positive for another, and that is the widest of several such stretches. But to count as hyperbolic it has to be larger in size than ε₂ in both, and no such range is 0.05 eV wide. Within that stretch it comes nearest at 7.36 eV, where ε is 0.34 + 6.0i across c and −0.25 + 5.8i along c."]}, "run_times": {"this_property": ["r²SCAN single point with independent-particle optics (8 atoms, 576 k-points, 55 empty bands, k·p interpolation between the k-points): 13 min on 4 vCPUs (AMD EPYC)."]}}